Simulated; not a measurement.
{"series": "Planar faults in NiAl (CsCl type)", "what_changes": "the fault", "about": "These values are gathered from the members' own records, and the series may have further members that aren't given here. A pair of members is compared in the methods that have both. The methods disagree on it if two put it in opposite orders, each by more than any stated margin, and it's otherwise too close to tell if one is within that margin. Signs are counted likewise. A percentage is null where the mean size is within the margin. Agreement between methods doesn't show that they're right.", "quantities": [{"quantity": "the specific resistance at 300 K, in fΩ m²", "methods_and_checks": ["Plane-wave DFT, of a sharp fault that r²SCAN relaxed. A resistance is from the Landauer transmission, and leaves out the perfect crystals' ballistic one. We found no usable measurement of the resistance of a boundary or fault in such a compound. On elemental metals' clean boundaries this method missed its lab check, as in earlier studies, since real polycrystals resisted up to several times as much. These energies haven't been compared with measurements."], "members": [{"member": "Al-rich antiphase boundary on (1 0 0), with the vector 1/2[1 -1 1]", "r²SCAN": 0.557, "PBEsol": 0.517, "LAK": 0.59}, {"member": "Al-rich antiphase boundary on (1 1 1), with the vector 1/2[1 -1 1]", "r²SCAN": 0.277, "PBEsol": 0.267, "LAK": 0.288}, {"member": "Ni-rich antiphase boundary on (1 0 0), with the vector 1/2[1 -1 1]", "r²SCAN": 0.358, "PBEsol": 0.344, "LAK": 0.393}, {"member": "Ni-rich antiphase boundary on (1 1 1), with the vector 1/2[1 -1 1]", "r²SCAN": 0.284, "PBEsol": 0.283, "LAK": 0.292}, {"member": "a fault with a vector of about [0.35 -0.38 0.46], which began as the antiphase boundary on (2 3 1), with the vector 1/2[1 -1 1]", "note": "Its two sides slid by a further 0.6 Å, so its vector is now about [0.35 -0.38 0.46] in the conventional cell's three vectors, and its values aren't those of the ideal antiphase boundary.", "r²SCAN": 0.238, "PBEsol": 0.229, "LAK": 0.255}, {"member": "a fault with a vector of about [0.44 -0.38 0.5], which began as the Ni-rich antiphase boundary on (2 1 0), with the vector 1/2[1 -1 1]", "note": "Its two sides slid by a further 0.4 Å, so its vector is now about [0.44 -0.38 0.5] in the conventional cell's three vectors, and its values aren't those of the ideal antiphase boundary.", "r²SCAN": 0.359, "PBEsol": 0.339, "LAK": 0.398}, {"member": "a fault with a vector of about [0.56 -0.63 0.5], which began as the Al-rich antiphase boundary on (2 1 0), with the vector 1/2[1 -1 1]", "note": "Its two sides slid by a further 0.4 Å, so its vector is now about [0.56 -0.63 0.5] in the conventional cell's three vectors, and its values aren't those of the ideal antiphase boundary.", "r²SCAN": 0.212, "PBEsol": 0.205, "LAK": 0.219}, {"member": "a fault with a vector of about [0.7 -0.7 0.5], which began as the antiphase boundary on (1 1 0), with the vector 1/2[1 -1 1]", "note": "Its two sides slid by a further 0.8 Å, so its vector is now about [0.7 -0.7 0.5] in the conventional cell's three vectors, and its values aren't those of the ideal antiphase boundary.", "r²SCAN": 0.368, "PBEsol": 0.344, "LAK": 0.407}, {"member": "antiphase boundary on (1 2 1), with the vector 1/2[1 -1 1]", "r²SCAN": 0.19, "PBEsol": 0.186, "LAK": 0.203}, {"member": "antiphase boundary on (3 1 0), with the vector 1/2[1 -1 1]", "r²SCAN": 0.305, "PBEsol": 0.289, "LAK": 0.328}], "agreement": {"margin": 0.02, "all methods": {"on_each_member's_sign": {"agree": 10, "disagree": 0}, "on_each_pair's_order": {"agree": 39, "disagree": 0, "too_close_to_tell": 6}}, "PBEsol against r²SCAN": {"on_each_member's_sign": {"agree": 10, "disagree": 0}, "on_each_pair's_order": {"agree": 39, "disagree": 0, "too_close_to_tell": 6}, "mean_difference": -0.0145, "mean_absolute_difference_as_percent_of_the_mean_size": 4.6, "mean_absolute_difference_in_changes_between_members_as_percent_of_their_mean_size": 11.0}, "LAK against r²SCAN": {"on_each_member's_sign": {"agree": 10, "disagree": 0}, "on_each_pair's_order": {"agree": 40, "disagree": 0, "too_close_to_tell": 5}, "mean_difference": 0.0225, "mean_absolute_difference_as_percent_of_the_mean_size": 7.1, "mean_absolute_difference_in_changes_between_members_as_percent_of_their_mean_size": 13.1}}}, {"quantity": "the energy, in J/m²", "methods_and_checks": ["Plane-wave DFT, of a sharp fault that r²SCAN relaxed. A resistance is from the Landauer transmission, and leaves out the perfect crystals' ballistic one. We found no usable measurement of the resistance of a boundary or fault in such a compound. On elemental metals' clean boundaries this method missed its lab check, as in earlier studies, since real polycrystals resisted up to several times as much. These energies haven't been compared with measurements."], "members": [{"member": "a fault with a vector of about [0.35 -0.38 0.46], which began as the antiphase boundary on (2 3 1), with the vector 1/2[1 -1 1]", "note": "Its two sides slid by a further 0.6 Å, so its vector is now about [0.35 -0.38 0.46] in the conventional cell's three vectors, and its values aren't those of the ideal antiphase boundary.", "r²SCAN": 0.783, "PBEsol": 0.746, "RPBE": 0.654}, {"member": "a fault with a vector of about [0.7 -0.7 0.5], which began as the antiphase boundary on (1 1 0), with the vector 1/2[1 -1 1]", "note": "Its two sides slid by a further 0.8 Å, so its vector is now about [0.7 -0.7 0.5] in the conventional cell's three vectors, and its values aren't those of the ideal antiphase boundary.", "r²SCAN": 0.548, "PBEsol": 0.516, "RPBE": 0.448}, {"member": "antiphase boundary on (1 2 1), with the vector 1/2[1 -1 1]", "r²SCAN": 0.833, "PBEsol": 0.806, "RPBE": 0.716}, {"member": "antiphase boundary on (3 1 0), with the vector 1/2[1 -1 1]", "r²SCAN": 1.207, "PBEsol": 1.177, "RPBE": 1.045}], "agreement": {"margin": 0.02, "all methods": {"on_each_member's_sign": {"agree": 4, "disagree": 0}, "on_each_pair's_order": {"agree": 6, "disagree": 0}}, "PBEsol against r²SCAN": {"on_each_member's_sign": {"agree": 4, "disagree": 0}, "on_each_pair's_order": {"agree": 6, "disagree": 0}, "mean_difference": -0.0315, "mean_absolute_difference_as_percent_of_the_mean_size": 3.7, "mean_absolute_difference_in_changes_between_members_as_percent_of_their_mean_size": 1.6}, "RPBE against r²SCAN": {"on_each_member's_sign": {"agree": 4, "disagree": 0}, "on_each_pair's_order": {"agree": 6, "disagree": 0}, "mean_difference": -0.127, "mean_absolute_difference_as_percent_of_the_mean_size": 15.1, "mean_absolute_difference_in_changes_between_members_as_percent_of_their_mean_size": 9.8}}}]}